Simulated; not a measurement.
{"formula": "NiFe2O4", "space_group": "Imma", "property": "a first look at the mean thermal expansion and, from orthorhombic up, each axis's", "method": {"name": "quasi-harmonic phonons in a learned potential, starting from the crystal as relaxed in r²SCAN+U (U = 2.4 eV on Ni and 2.5 eV on Fe)", "program": "the learned potential PET-OMat", "settings": {"potential": "PET-OMat"}, "run_in": "PET-OMat", "by_quantity": ["bulk modulus: PET-OMat, Reuss's bound at 300 K, on a structure that the potential relaxed and DFT didn't", "Grüneisen parameter: PET-OMat, quasi-harmonic to first order, on a structure that the potential relaxed and DFT didn't, at 300 K", "heat capacity: PET-OMat, quasi-harmonic to first order, at constant pressure, on a structure that the potential relaxed and DFT didn't, at 300 K", "linear thermal expansion: PET-OMat, quasi-harmonic to first order, on a structure that the potential relaxed and DFT didn't, at 300 K; a mean over directions", "mean linear thermal expansion: PET-OMat, quasi-harmonic to first order, on a structure that the potential relaxed and DFT didn't; a mean over directions"], "in_general": "The potential, not DFT, relaxes the crystal, whose phonons are calculated with it pulled and pushed. Grüneisen's relation gives the expansion, at the volume of 0 K. A potential's phonons can change erratically with strain. Which axis expands most is often wrong. The potential gives the forces and stresses. Our own scripts relax the crystal and take its compliance and force constants by finite differences, phonopy interpolates those, and the scripts sum over the modes.", "caveats": ["This first-order formula was chosen here over the full quasi-harmonic one because it matched measured expansions better, and this crystal may have been among those compared.", "The real crystal is a cubic inverse spinel, with Ni and Fe mixed on the octahedral sites. This is an ordered model of it, in Imma, whose a and b axes lie at 45° to the cube's."]}, "caution": "Some of these results are doubtful; see the notes after them.", "structure": {"cell": {"a": 5.931, "b": 5.904, "c": 8.333}, "sites": [["Ni", "4a", 0, 0, 0], ["Fe", "4c", 0.25, 0.25, 0.25], ["Fe", "4e", 0, 0.25, 0.6211], ["O", "8h", 0, 0.0145, 0.2481], ["O", "8i", 0.2411, 0.25, 0.0095]], "relaxed_in": "r²SCAN+U (U = 2.4 eV on Ni and 2.5 eV on Fe)", "starting_structure": "a calculated one from the Materials Project"}, "values": {"mean_linear_thermal_expansion_at_300_K_by_a_learned_potential_in_10⁻⁶/K": 10.6, "mean_linear_thermal_expansion_from_300_to_1000_K_by_a_learned_potential_in_10⁻⁶/K": 12.4, "mean_Grüneisen_parameter_at_300_K_by_a_learned_potential": 1.72, "thermal_pressure_coefficient_at_300_K_by_a_learned_potential_in_MPa/K": 5.13, "Reuss_bulk_modulus_at_300_K_by_a_learned_potential_in_GPa": "158.5 (and 167.4 at 0 K without vibrations)", "heat_capacity_at_constant_pressure_at_300_K_by_a_learned_potential_in_J/(K·mol_of_atoms)": 20.1, "thermal_expansion_along_a_at_300_K_by_a_learned_potential_in_10⁻⁶/K": 9.1, "thermal_expansion_along_b_at_300_K_by_a_learned_potential_in_10⁻⁶/K": 9.0, "thermal_expansion_along_c_at_300_K_by_a_learned_potential_in_10⁻⁶/K": 13.6}, "notes_on_the_results": {"notes": ["Thermal expansion, quasi-harmonic to first order, in the learned potential PET-OMat, which learned PBE. The potential itself relaxed the crystal, to 10.91 Å³ per atom, and every value here is for that structure, which DFT didn't relax. The phonons are on a dense mesh, with the crystal pulled and pushed a little. The axes are those of its cell in Imma, with a = 6.03, b = 5.99 and c = 8.47 Å. The values along them are very unsure: the length of our pulls alone can part two equivalent directions by 10 × 10⁻⁶/K, as it did when hcp Zr was treated as orthorhombic. It leaves out electrons, spins, defects, melting and other changes of phase, and any anharmonicity beyond the modes' shift with strain. PET-OMat learned the oxides and fluorides of Fe and Ni with a Hubbard U. PET-OMat takes no spins as input, and learned mostly from parallel ones.", "At 300 K the mean linear coefficient is 10.6 × 10⁻⁶/K: 9.1 along a, 9.0 along b and 13.6 along c. The mean coefficient is 3.7 at 100 K, 8.3 at 200 K, 11.7 at 400 K, 12.2 at 500 K, 12.8 at 700 K and 13.1 at 1000 K, and averages 12.4 from 300 to 1000 K. The modes and the stiffness are kept as at 0 K, so a real crystal's coefficient usually rises further when hot.", "At 300 K the coefficient is the mean Grüneisen parameter, 1.72, times the heat capacity, 2.98 J/(K cm³), over three times the bulk modulus, 161.7 GPa by Reuss's bound, all at the volume that zero-point motion gives at 0 K. The first two multiply to the thermal pressure coefficient, by which the pressure rises at fixed volume: 5.13 MPa/K.", "The lowest third of the modes, at 173 cm⁻¹ on average and with 54% of their kinetic energy on Fe, have a Grüneisen parameter of 1.67, and add 4.1 × 10⁻⁶/K to the mean coefficient. For the middle third (331 cm⁻¹, 67% on O) those are 1.79 and 3.8, and for the highest (509 cm⁻¹, 90% on O) 1.73 and 2.8.", "If the cell were held, the thermal pressure would grow by 5.17 along a, 4.87 along b and 5.35 along c, in MPa/K. The compliances that turn that into strain, at the volume of 0 K, are S₁₁ = 4.92, S₂₂ = 5.09, S₃₃ = 7.39, S₁₂ = −0.46, S₁₃ = −2.64 and S₂₃ = −2.51 per TPa.", "Zero-point motion changes the static crystal's volume by +0.98%, and warming to 300 K by a further +0.51%. That takes the bulk modulus from the static crystal's 167.4 GPa to 158.5. The heat capacity at 300 K is 19.8 J/(K·mol of atoms) at constant volume, and 20.1 at constant pressure."], "on_the_method": {"caveats": ["The phonons are on a dense mesh, with the crystal pulled and pushed a little. The axes are those of its cell in Imma, with a = 6.03, b = 5.99 and c = 8.47 Å. The values along them are very unsure: the length of our pulls alone can part two equivalent directions by 10 × 10⁻⁶/K, as it did when hcp Zr was treated as orthorhombic. It leaves out electrons, spins, defects, melting and other changes of phase, and any anharmonicity beyond the modes' shift with strain."]}}, "run_times": {"this_calculation": ["The learned potential PET-OMat, relaxation (14 atoms): 12 s on 4 vCPUs (AMD EPYC).", "The learned potential PET-OMat, relaxation, and quasi-harmonic phonons in supercells (14-atom unit cell): 3.5 min on 4 vCPUs (AMD EPYC).", "Together these used 15 vCPU-minutes."]}}